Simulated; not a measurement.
{"formula": "MnGe", "space_group": "P2_13", "property": "dilute substitutional solute", "of": {"solute": "Sc"}, "method": {"name": "r²SCAN supercell, relaxed in a fixed cell and corrected for its strain", "program": "dft", "known_error": "In pure non-magnetic metals, plain r²SCAN missed 22 measured heats of solution by 0.13 eV on average and up to 0.5, 32 changes of volume by 0.6 Å³ and up to 3.8, with transition metals' the worst, and 18 bindings with a vacancy by 0.07 eV and up to 0.2, and all three heats at saturation were 0.3 to 0.7 eV too high; no compound was checked; no magnet was checked in this functional."}, "notes": ["One atom of Sc took the place of one of Mn or Ge in an antiferromagnetic supercell of 64 atoms that repeats every 9.7 Å, and the atoms were relaxed in the fixed cell. Each of four unlike sites was calculated.", "The remaining notes are on the crystal's structure and ground state.", "A real form can lie above another if it is made at high pressure or temperature. DFT can also misrank two forms, as r²SCAN puts rutile above anatase, and hcp Co above bcc.", "A non-collinear magnetic order, of which none was calculated, may be lower.", "r²SCAN can give a metal moments that are too large, or that the real one lacks, and can choose the wrong order.", "r²SCAN's large moments on Mn made several metals' volumes over 5% too large in our tests."], "caution": "The crystal's structure or ground state is in some doubt; see the notes after the results.", "structure": {"cell": {"a": 4.855}, "sites": [["Mn", "4a", 0.3619, 0.3619, 0.3619], ["Ge", "4a", 0.6558, 0.6558, 0.6558]], "relaxed_in": "r²SCAN", "starting_structure": "a calculated one from the Materials Project"}, "values": {"replaces": "Mn", "heat_of_solution_from_its_element_eV": -0.97, "chemical_potential_of_the_replaced_atom_for_that_heat_from_its_element_eV": -0.31, "heat_of_solution_at_saturation_eV": 0.94, "change_of_volume_Å3_per_solute_atom": 15.0}, "ground_state": {"method": "r²SCAN", "program": "dft", "energy_above_hull_meV_per_atom": 88, "magnetic_order": "antiferromagnetic"}, "notes_on_the_results": {"notes": ["Its heat of solution on Mn is −0.97 eV, counted from hcp Sc (space group P6_3/mmc, ferromagnetic in r²SCAN, unlike the real metal; the moments lower that metal by about 40 meV per Sc atom), so dissolving it gives off heat. By these energies the host lies above a mixture of other phases, and so can't grow in equilibrium. The conditions that those would set stand in for its growth, with a chemical potential, counted from the element at 0 K, of −0.31 eV for Mn. The heat would be −0.80 eV on Mn, −0.61 eV on Ge and −0.51 eV on Ge. At saturation the heat on Mn is 0.94 eV, with chemical potentials, counted from the elements at 0 K, of −1.90 eV for Sc and −0.31 eV for Mn, in equilibrium with elemental Ge, solid Mn₅Ge₃ from the Materials Project and solid ScMnGe₂ from the Materials Project. The higher the heat at saturation, the less dissolves. The host lies 88 meV per atom above its competing phases of other formulas, and is taken as level with them for the chemical potentials, which is a convention: setting them by the host and some of those phases could move a heat by many times that much.", "With the Sc on Mn, relaxing moves the nearest atoms: 7 Ge by 0.03 to 0.17 Å outwards; 4 Mn by 0.03 Å outwards on average. The Sc ends 0.13 Å off the site, and as nearest neighbours has 7 Ge at 2.65 to 2.77 Å and 6 Mn at 2.92 to 3.13 Å. By the cell's stress and the host's bulk modulus, each atom of Sc would swell the crystal by 15.0 Å³, or 105% of a mean atom's volume. For the fixed cell's strain, 0.04 eV has been taken off its energy there. For a large misfit, larger cells changed the heats by up to 0.2 eV in our three tests, and may change them by more. The Sc itself has next to no moment. The cell has a net moment of 3.69 μB.", "On Mn the Sc would change the volume by +16.1 Å³, has next to no moment, and has 7 Ge at 2.67 to 2.78 Å and 6 Mn at 2.91 to 3.10 Å. On Ge it would change the volume by +11.6 Å³, has a moment of 0.11 μB, and has 7 Mn at 2.70 to 2.86 Å and 6 Ge at 2.84 to 2.93 Å. On Ge it would change the volume by +11.6 Å³, has a moment of 0.14 μB, and has 7 Mn at 2.69 to 2.82 Å and 6 Ge at 2.87 to 2.92 Å.", "No site between the atoms was calculated. Each cell was relaxed again after the Sc had been pushed 0.3 Å off its place, so that no symmetry could hold it. That gained no more than 0.02 eV. A lower form may still have been missed. Zero-point motion and the entropy of vibrations are left out.", "The remaining notes are on the crystal's structure and ground state.", "Another structure of this formula, one built by analogy with a form of NiGe, in space group P6_3/mmc, lies 57 meV per atom below the crystal.", "In its magnetic order, a distortion strains the crystal by up to 1.0% and shifts atoms by up to 0.04 Å, which is averaged out in the structure that is given."]}, "run_times": {"this_property": ["Choice of a supercell: 2 s on 16 vCPUs (Intel Xeon).", "r²SCAN single point (16 atoms, 576 k-points, spin-polarised): 50 s on 16 vCPUs (AMD EPYC).", "r²SCAN single point, 14 runs (spin-polarised): from 41 s (16 atoms, 576 k-points) to 9.6 min (64 atoms, 144 k-points) on 16 vCPUs, summing to 50 min.", "r²SCAN relaxation in a fixed cell, 12 runs (64 atoms, 16 k-points, spin-polarised): from 1.7 min (4 steps) to 3.3 min (5 steps) on 16 vCPUs (AMD EPYC), summing to 29 min.", "Together these used 21 vCPU-hours.", "Its runs, timed or not, include those on the perfect crystal, but not any shared ones behind its elements' energies and its competing phases."]}}